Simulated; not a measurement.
{"formula": "Ca3IrO6", "space_group": "P2_1/c", "property": "vacancy", "of": {"defect": "Ir vacancy", "charge": 0}, "method": {"name": "r²SCAN supercell, relaxed in a fixed cell", "program": "dft", "known_error": "In 25 pure metals the vacancy's energy was 0.3 eV from the measured one on average and up to 1.1 eV off, and five vacancies other than O's in compounds with a gap were 0.2 to 1.1 eV too low; no alloy or metallic compound was checked, and of magnetic compounds only two oxides, whose O vacancies were 0.3 and 0.9 eV too high."}, "notes": ["Only the neutral defect was calculated, though in a crystal with a gap a charged one may cost less.", "The values leave out spin–orbit coupling.", "The remaining notes are on the crystal's structure and ground state.", "The magnetic orders were compared without spin–orbit coupling, which is strong on Ir, and can change which is lowest.", "r²SCAN can choose the wrong magnetic order, or give one to a crystal that really has none."], "caution": "The crystal's structure or ground state is in some doubt; see the notes after the results.", "values": {"formation_energy_with_its_atom_put_in_its_element_eV": null, "element_as": null, "change_of_net_moment_muB": null}, "structure": {"cell": {"a": 5.518, "b": 5.807, "c": 9.688, "beta": 124.67}, "sites": [["Ca", "2a", 0, 0, 0], ["Ca", "4e", 0.2636, 0.0617, 0.7456], ["Ir", "2d", 0.5, 0, 0.5], ["O", "4e", 0.1586, 0.0515, 0.2738], ["O", "4e", 0.2679, 0.6779, 0.0519], ["O", "4e", 0.4003, 0.2235, 0.0694]], "relaxed_in": "r²SCAN", "starting_structure": "a calculated one from the Open Quantum Materials Database"}, "ground_state": {"method": "r²SCAN", "program": "dft", "energy_above_hull_meV_per_atom": 0, "magnetic_order": "antiferromagnetic"}, "notes_on_the_results": {"notes": ["Its energy isn't settled. Of the 41 atoms over 5.0 Å away, it moves 6 by more than the 0.5 Å that is allowed. The largest such move is O's 0.83 Å, so the supercell may be too small for it, or the crystal unstable. In a supercell of 80 atoms that repeats every 11.0 Å, the calculation gave 9.09 eV for the vacancy on Ir, against fcc Ir (space group Fm-3m). The cell's net moment changed by 3.00 μB. A lone vacancy's energy in this crystal may be very different, so nothing here counts as a value. A learned potential (PET-OMat) gave DFT its first guess. 18 further starting structures for DFT had a new bond or two between the vacancy's anions, or one anion moved into the empty site. One of the first kind gave the lowest form.", "The remaining notes are on the crystal's structure and ground state.", "Without a U, the gap in r²SCAN of a compound with moments on an open d shell can be several times too narrow."]}, "run_times": {"this_property": ["The learned potential PET-OMat, relaxations of a supercell with a vacancy (79 atoms, 2 defect positions): 2.1 min on 16 vCPUs (AMD EPYC).", "r²SCAN relaxation in a fixed cell, 23 runs (12 k-points, spin-polarised): from 93 s (79 atoms, 12 steps) to 10 min (79 atoms, 22 steps) on 16 vCPUs, summing to 1.7 h.", "r²SCAN single point, 12 runs (spin-polarised): from 7 s (40 atoms, 24 k-points) to 8.8 min (79 atoms, 48 k-points) on 16 vCPUs, summing to 27 min.", "Together these used 34 vCPU-hours.", "Its runs, timed or not, include those on the perfect crystal, but not any shared ones behind its element's energy."]}}